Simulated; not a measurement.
{"formula": "Ca2BiO4", "space_group": "Fd-3m", "property": "surface energy and band edges", "of": {"face": "(1 1 1)", "terminations": ["1.5 O (out of 4 O), with Bi at 0.71 Å beneath it as cut", "2.5 O (out of 4 O), with 3 Ca at 1.33 Å beneath it as cut"]}, "method": {"name": "r²SCAN on a slab, with HSE06 for the band edges that are marked so", "program": "dft", "known_error": "Magnets with a gap are untested, and on ten faces of other crystals ionisation energies were on average 0.8 eV too low in r²SCAN and 0.4 eV off in HSE06, and up to 1.7 and 1.1 too low."}, "notes": ["The slab was started in the crystal's magnetic order, and no other was tried at the face.", "The cut shares one plane's atoms unevenly between the two sides, and a face that ends in a whole plane can have very different values.", "The cut breaks 11.4 Ca–O (2.35 Å) and 6.3 Bi–O (2.14 Å) bonds per nm², for the two new faces together.", "The slab's two sides differ, so its energy and stress are their means, and any pair of numbers is in the order of the terminations.", "The slab's atoms weren't shaken in DFT, so any distortion that orders the orbitals at the face may have been missed. In our tests with a U on six faces whose ions have a choice of orbitals, shaking lowered two surface energies, by 12 and 23%.", "The slab is bare and stoichiometric. A learned potential (PET-OMat) chose its cut and starting positions, from which r²SCAN relaxed it, with its middle held. A reconstruction may have been missed.", "The remaining notes are on the crystal's structure and ground state.", "r²SCAN can choose the wrong magnetic order, or give one to a crystal that really has none."], "caution": "Some of these results are doubtful; see the notes after them.", "values": {"mean_surface_energy_J_per_m2": 0.88, "ionisation_energy_eV": [4.59, 6.25], "electron_affinity_eV": [4.29, 5.95], "ionisation_energy_hse06_eV": [5.01, 6.52], "electron_affinity_hse06_eV": [3.98, 5.49], "mean_tensile_surface_stress_averaged_over_directions_N_per_m": -0.3, "outer_atoms_move_out_from_slab_middle_A": [{"O": {"least": -0.6, "greatest": -0.43}}, {"O": {"least": -0.36, "greatest": 0.32}}]}, "structure": {"origin_choice": 2, "cell": {"a": 9.554}, "sites": [["Ca", "16c", 0, 0, 0], ["Bi", "8b", 0.375, 0.375, 0.375], ["O", "32e", 0.2454, 0.2454, 0.2454]], "relaxed_in": "r²SCAN", "starting_structure": "a calculated one from the Open Quantum Materials Database", "slab": {"atoms": 84, "thickness_A": 16.5, "surface_cell": {"a": 6.76, "b": 11.7, "gamma": 90.0}}}, "ground_state": {"method": "r²SCAN", "program": "dft", "energy_above_hull_meV_per_atom": 77, "magnetic_order": "antiferromagnetic"}, "notes_on_the_results": {"notes": ["Those differ slightly, which adds to the error of any difference between the runs, and can by itself fail a check.", "Relaxing forms new O–O bonds of 1.34 Å.", "It moves O atoms by up to 1.9 Å, so the values are of a face that has rearranged, and may no longer end as it was cut.", "The values leave out spin–orbit coupling, which takes the crystal's gap from 0.30 to 0.30 eV, and can move both band edges.", "Another cut of this face gives 0.85 J/m².", "The remaining notes are on the crystal's structure and ground state.", "Another structure of this formula, one from Alexandria in space group Pbam, lies 35 meV per atom below the crystal.", "In r²SCAN, a gap as narrow as this crystal's is often half the real one, or less.", "By the formula's charges, its Bi has a partly filled s shell, so in the real crystal those ions may split into two valences, and have no moments. In our tests the lowest forms of BaBiO₃, SrBiO₃ and BiO₂ had two Bi sites and no moments."]}, "run_times": {"this_property": ["The learned potential PET-OMat, first guess at the structure, which DFT may not use (28 atoms): 9 s on 4 vCPUs (AMD EPYC).", "The learned potential PET-OMat, screening and relaxations of candidate slabs, 4 runs: from 1.9 min (at most 96 atoms, 1 face) to 6.7 min (at most 200 atoms, 3 faces) on 16 vCPUs (AMD EPYC), summing to 16 min.", "r²SCAN relaxation in a fixed cell, 2 runs (spin-polarised, cell with vacuum): 33 min (56 atoms, 8 k-points, 8 steps) and 1.9 h (112 atoms, 4 k-points, 14 steps) on 16 vCPUs (Intel Xeon).", "r²SCAN single point, 17 runs: from 13 s (28 atoms, 105 k-points, spin-polarised) to 18 min (84 atoms, 40 k-points, spin-polarised, cell with vacuum) on 16 vCPUs, summing to 49 min.", "r²SCAN single point (28 atoms, 105 k-points): 65 s on 4 vCPUs (Intel Xeon).", "r²SCAN relaxation in a fixed cell, 7 runs (spin-polarised, cell with vacuum): from 74 s (56 atoms, 8 k-points, 6 steps) to 18 min (168 atoms, 4 k-points, 9 steps) on 16 vCPUs, summing to 39 min.", "r²SCAN single point with band energies, 5 runs (spin-polarised): from 11 s (28 atoms, 75 k-points, bands at 1 k-point) to 8.5 min (84 atoms, 15 k-points, bands at 17 k-points, cell with vacuum) on 16 vCPUs, summing to 31 min.", "r²SCAN single point with band energies (28 atoms, 3×3×3 k-mesh, bands at 1 k-point, spin-polarised): 36 s on 4 vCPUs (Intel Xeon).", "HSE06 single point with band energies (28 atoms, 3×3×3 k-mesh, bands at 4 k-points, spin-polarised): 2.1 min on 16 vCPUs (Intel Xeon).", "HSE06 single point, 4 runs (cell with vacuum): from 94 s (56 atoms, 6 k-points) to 35 min (112 atoms, 4 k-points, spin-polarised) on 16 vCPUs, summing to 54 min.", "r²SCAN single point (84 atoms, 15 k-points, spin-polarised, cell with vacuum): 38 min on 16 vCPUs (AMD EPYC).", "Together these used 100 vCPU-hours.", "These runs were for 4 cuts of its faces together."]}}